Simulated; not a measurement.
{"fragment": "cyclo[CH2CH2CHCHCH]", "formula": "C5H7", "face": "Rh(100)", "about": "Part of a network of reactions for the thermal atomic layer deposition of Rh on itself. The slab was cut from the crystal at rev-vdW-DF2's lattice (a = 3.811 Å), and is 7.6 Å thick, with its lowest 60% of atoms held. In rev-vdW-DF2 its surface energy is 14% above that of the lowest face that was tried, (111). In rev-vdW-DF2's tests of this slab with Cl, CO and an adatom, a finer k-mesh than the energies' moved an energy of adsorption by up to 0.01 eV (0.6%), a wider cell (where the site was the same) by 0.007 eV (0.4%), and more held layers by 0.02 eV (1.1%), where the percentages are of those energies' mean size.", "method": "Plane-wave PAW DFT. rev-vdW-DF2 made the structures and vibrations, from starts that learned potentials proposed, and r²SCAN+rVV10, optB88-vdW and RPBE are single points on those structures. optB88-vdW is close kin to rev-vdW-DF2, so their agreement shows little, and RPBE has no dispersion, so it binds large fragments too weakly. A star marks what is adsorbed. Each fragment is alone in its cell on a clean face, where a film that grows is crowded and rough. Energies are electronic, with no zero-point energy unless they say so. The slab is Rh80, with its lowest 48 atoms held, in a cell of 1.16 nm² by 25 Å, with a dipole correction. Its k-mesh is 2×2 shifted for structures and 3×3 for energies, which are extrapolated from a Gaussian smearing of 0.2 eV. Each energy had a search for lower electronic states. rev-vdW-DF2's also tested for a magnet, and the other methods have spin only where it found one. Free molecules and solids were relaxed in rev-vdW-DF2 too, in cells and meshes of their own, and each method has one cutoff for them and the slab. Atoms count as bonded within 1.22 times the sum of their covalent radii plus 0.1 Å, and hollows of different stacking aren't told apart. Wavenumbers are with the slab held still, so by the reduced mass the stretch of a bond to one of its atoms is too low, by up to about half where that atom is much the lighter.", "search": "The learned potential PET-MAD relaxed 112 starts, which were made by docking it at random sites. It then tried 96 changes to the lowest. Another learned potential relaxed 144 more starts. DFT relaxed 5 of the proposed structures.", "known_errors": ["Against 9 binding energies of H, O and small molecules on Ru, Rh and Ir, derived from measurements, the mean absolute error was 0.33 eV (29% of the mean size) in rev-vdW-DF2, 0.49 (43%) in r²SCAN+rVV10, 0.33 (29%) in optB88-vdW and 0.29 (25%) in RPBE. In rev-vdW-DF2, all of them were too strong. RPBE's error is mostly that of NH₃ and two alkanes, which it binds too weakly or not at all. In rev-vdW-DF2, 7 differences between them of over 0.2 eV (0.61 on average) were 25% off, and 100% had the right sign. So rev-vdW-DF2 missed our pass mark (0.2 eV and 25%, with differences under 50% off and 85% right in sign). Trends between faces are barely tested. No measured case had a halogen, a precursor or a large ligand, or was on Mo or a compound.", "A random 75 early fragments were searched again, about three times as hard and from another seed. In rev-vdW-DF2 that found a state over 0.1 eV lower (3% of a mean formation energy) in 6 of them, by at most 0.8 eV. The larger ones among them had had about 50 to 65 starts on PET-MAD, where later ones have 112."], "first_starts_that_became_something_else_on_PET-MAD": {"cyclo[CCHCH2CH2CH]* + H*": 7, "cyclo[CCH2CH2CHCH]* + H*": 2, "[CH]1[CH]2[CH2][CH2][CH]12*": 1}, "formation_energy_eV": {"reaction": "5 CH4(g) → cyclo[CH2CH2CHCHCH]* + 6.5 H2(g)", "rev-vdW-DF2": 3.37, "r²SCAN+rVV10": 3.69, "optB88-vdW": 3.41, "RPBE": 5.32, "range": "1.95 eV, 49% of their mean size (0.32 eV without RPBE)", "signs": "agree"}, "in_rev-vdW-DF2": {"bonded": "C to 1 Rh (×3)", "bonds_to_the_slab_Å": {"C1–Rh(s)": [2.33], "C3–Rh(s)": [2.12], "C11–Rh(s)": [2.14]}, "own_bonds_Å": {"C1–C3": 1.46, "C3–C5": 1.53, "C5–C8": 1.55, "C1–C11": 1.43, "C8–C11": 1.52}, "bader_charge_e": -0.04, "bader_charges_e": {"C1": -0.1, "C3": -0.09, "C5": 0.02, "C8": 0.02, "C11": -0.08}, "work_function_eV": {"clean": 5.37, "with_it": 4.51}, "d_band_centre_of_the_bonded_atoms_when_clean_eV": -1.69, "largest_move_of_a_slab_atom_Å": 0.15, "wavenumbers_cm-1": "60 78 105 189 217 301 378 504 691 717 744 788 806 878 889 910 948 957 1035 1047 1071 1124 1193 1236 1252 1314 1346 1396 1407 2566 2623 2928 2942 3018 3042 3061", "poses_and_their_eV_above_it_on_the_structures_mesh": [["C to 1 Rh (×3)", 0.0], ["C to 1 Rh (×3); H to 1 Rh", 0.09], ["C to 2 Rh; C to 1 Rh (×3); H to 1 Rh", 0.16]], "structure_Å": "C1 0.00 0.00 2.10; H2 0.07 -1.08 2.22; C3 -1.27 0.71 2.16; H4 -2.14 0.19 2.58; C5 -0.97 2.11 2.69; H6 -1.46 2.94 2.11; H7 -1.39 2.22 3.71; C8 0.57 2.24 2.71; H9 0.96 2.49 3.71; H10 0.93 3.11 2.08; C11 1.11 0.89 2.26; H12 2.07 0.54 2.63; Rh(s) 1.12 0.57 0.14; Rh(s) -1.60 0.57 0.08"}, "run_times": ["a search for a fragment's poses with the learned potential PET-MAD (92 atoms): 907 s on 16 vCPUs (Intel Xeon).", "relaxations with a learned potential, and not DFT (92 atoms): 24 s on one shared H100.", "rev-vdW-DF2 relaxation of a slab, 6 runs (80 to 92 atoms): 67 to 437 s each on 16 vCPUs (AMD EPYC, Intel Xeon).", "rev-vdW-DF2 single point on a slab, with a search for lower electronic states, 3 runs (80 to 92 atoms): 36 to 509 s each on 16 vCPUs (AMD EPYC).", "r²SCAN+rVV10 single point on a slab, with a search for lower electronic states, 2 runs (80 to 92 atoms): 157 to 341 s each on 16 vCPUs (AMD EPYC, Intel Xeon).", "optB88-vdW single point on a slab, with a search for lower electronic states, 2 runs (80 to 92 atoms): 76 to 129 s each on 16 vCPUs (AMD EPYC, Intel Xeon).", "RPBE single point on a slab, with a search for lower electronic states, 2 runs (80 to 92 atoms): 87 to 153 s each on 16 vCPUs (AMD EPYC, Intel Xeon).", "rev-vdW-DF2 force constants of an adsorbate by finite differences in the DFT code, 2 runs (92 atoms): 821 to 1,479 s each on 16 vCPUs (AMD EPYC, Intel Xeon)."]}